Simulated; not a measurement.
{"formula": "BAs", "space_group": "F-43m", "property": "the optical frequencies, with the atoms that move in each", "method": {"name": "lattice dynamics at Γ, starting from the crystal as relaxed in MS2", "program": "VASP 6.6.1", "run_in": "MS2", "as_run": ["VASP calculated the vibrations at Γ from displacements in MS2, for the relaxed crystal."], "in_general": "The harmonic frequencies at the zone centre of the primitive cell are calculated in the ground state's own method and magnetic order, for a metal or an insulator. They leave out the longitudinal shift, anharmonicity and the rest of the zone, so they can't show that a crystal is stable. Against 15 or more crystals' measurements, r²SCAN's and HSE06's highest frequency was typically 2 or 3% off, more if soft. Our DFT code gives the force constants, or VASP the forces on displaced atoms, from which our own scripts take them. The scripts impose the crystal's symmetry and the acoustic sum rule, and find the modes."}, "notes": ["VASP calculated the vibrations at Γ from displacements in MS2, for the relaxed crystal."], "structure": {"cell": {"a": 4.753}, "sites": [["B", "4a", 0, 0, 0], ["As", "4c", 0.25, 0.25, 0.25]], "relaxed_in": "MS2", "starting_structure": "a measured one from the Crystallography Open Database"}, "values": {"lowest_optical_vibration_at_Γ_in_cm⁻¹": 717, "highest_vibration_at_Γ_without_the_longitudinal_shift_in_cm⁻¹": 717}, "notes_on_the_results": {"notes": ["Optical vibrations at Γ in cm⁻¹: 717 (×3). Its kinetic energy is 87% B and 13% As. In a polar crystal these are the transverse frequencies.", "Each element's frequency in cm⁻¹, if one of its atoms moved in every primitive cell, all in step, with the other atoms held, as a root mean square over sites and directions: B 670 and As 255. That leaves out the forces between an atom and its own copies, the nearest 3.4 Å away, so an atom that moved alone could be far faster. The root mean square of all the frequencies at Γ, with the three acoustic ones as zero, is 507 cm⁻¹."]}, "run_times": {"this_calculation": ["VASP, MS2 forces in one displaced cell for Γ phonons, 4 runs (2 atoms, 7×7×7 k-mesh): 10 to 14 s each on 16 vCPUs, summing to 48 s."]}}